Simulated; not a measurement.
{"formula": "V3AlH3", "space_group": "Pm-3n", "property": "orbital make-up of the electronic states", "method": {"name": "r²SCAN, with Löwdin's projections of the states", "program": "our DFT code", "known_error": "In our tests on 61 crystals, our DFT code and VASP agreed within 0.05 eV on a centre and 1 point on a share nine times in ten, but another choice of orbitals often changes a share by 10 to 60% of itself, and typically moves a centre by 0.1 eV, or by 0.3 for an early metal's d and 0.7 for a metal's p."}, "notes": ["Our DFT code projects the states on free atoms' orbitals, made orthogonal by Löwdin's method, and our own script averages over energy, so counts and shares are approximate.", "A shell's centre is the mean energy of the middle 80% of its filled states, over all its element's atoms, and its marks are the means around their 10% and 90% points. Its count includes its share of the bonds, so a formally empty shell has one too.", "Energies are from the Fermi level, and states are counted down to −12 eV, or −17 for V 3d and Al 3p. A shell may have gaps between its marks, so its centre is a mean and needn't be a level. Weight in a distant band can pull a mark far out, and the centre too.", "Densities of states are of both spins, and are converged to about 5%, except beside narrow peaks and in dips. Those at the Fermi level are averaged over about 0.1 eV, so beside a steep edge they take in its tail.", "The rest of the states lies in shells that aren't named, such as most elements' outer s, or in no orbital, as between the atoms. Most metals' empty p shells aren't projected on, so their neighbours' counts and shares take in part of that weight."], "values": {"filled_shells": {"V 3d": {"electrons_per_atom": 4.1, "centre_eV": -2.22, "lower_mark_eV": -6.5, "upper_mark_eV": -0.6}, "Al 3p": {"electrons_per_atom": 2.4, "centre_eV": -3.01, "lower_mark_eV": -7.6, "upper_mark_eV": -1.6}, "H 1s": {"electrons_per_atom": 1.1, "centre_eV": -7.49, "lower_mark_eV": -9.2, "upper_mark_eV": -5.5}}, "states_at_the_fermi_level_per_eV_per_atom": 0.33, "mean_states_per_eV_per_atom_in_ranges_from_the_fermi_level": {"−1.5 to 0 eV": 0.5, "−0.3 to 0 eV": 0.29, "0 to 0.3 eV": 0.43, "0 to 1.5 eV": 0.76}, "shares_at_the_fermi_level_percent": {"V 3d": 92, "Al 3p": 4, "H 1s": 1, "the rest": 4}, "states_at_the_fermi_level_per_eV_per_atom_of_its_element": {"V 3d": 0.71, "Al 3p": 0.086, "H 1s": 0.006}}, "structure": {"cell": {"a": 4.988}, "sites": [["V", "6c", 0.25, 0, 0.5], ["Al", "2a", 0, 0, 0], ["H", "6d", 0.25, 0.5, 0]], "relaxed_in": "r²SCAN", "starting_structure": "a calculated one from the Alexandria database"}, "ground_state": {"method": "r²SCAN", "program": "our DFT code", "energy_above_hull_meV_per_atom": 3, "magnetic_order": "none"}, "notes_on_the_results": {"notes": ["Within 1.5 eV of the Fermi level the density of states, per eV and atom and averaged over about 0.1 eV, is highest (1.41) at +1.30 eV. Within 1.5 eV of the Fermi level it is lowest (0.20) at −0.40 eV."]}, "run_times": {"this_property": ["Our DFT code, r²SCAN single point with density of states (14 atoms, 7×7×7 k-mesh, 13×13×13 k-mesh for the density of states): 21 s on 4 vCPUs (Intel Xeon)."]}}